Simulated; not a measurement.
{"formula": "HgCd3S4", "space_group": "P-43m", "property": "point defect", "of": {"defect": "Hg on Cd's site"}, "method": {"name": "r²SCAN+rVV10 supercell at one k-point, searched from several starting structures in PBEsol, corrected for its size, and set against HSE06's band edges", "program": "VASP 6.6.1, with our DFT code for the band edges and the permittivity, and pydefect 0.10.1 for the correction", "known_error": "This sort of defect wasn't checked systematically, but donors' levels deeper than 0.1 eV were 0.4 eV from measured ones on average, and anion vacancies' 0.6 eV; formation energies were 0.5 eV off for Schottky and Frenkel pairs, nearly all in halides, and a like calculation of neutral oxygen vacancies was 0.8 eV off."}, "notes": ["Charges from +2 to −2 were calculated, in a supercell of 48 atoms whose images lie 10.2 Å apart. There, at one mean-value k-point, away from Γ, VASP relaxed 16 defect structures with PBEsol, and then, with r²SCAN+rVV10, the best at each charge that the defect held. A relaxation stops, often at its first step in the second functional, once it is predicted to gain under 4 meV more in the first or 8 meV in the second, and that gain is counted. One that runs out of steps may have up to 50 meV left. The size correction (after Kumagai and Oba) uses a static permittivity of 11.4.", "An electron that might trap itself beside it wasn't sought. Only the nearest neighbours are listed, so longer bonds may be left out.", "The remaining notes are on the crystal's structure and ground state.", "Without spin–orbit coupling, a narrow gap in r²SCAN+rVV10 of a compound of Sb, Te, Hg or Tl can be too wide as well as too narrow."], "caution": "Some of these results are doubtful; see the notes after them.", "values": {"host_band_gap_eV": 1.66, "stable_charges": [0], "transition_levels": [], "formation_energy_with_fermi_level_at_valence_band_top_eV": {"+2": 0.13, "0": 0.08}, "formation_energy_with_fermi_level_in_mid_gap_eV": 0.08, "growth_for_these_energies": {"favours_the_defect": "most", "chemical_potentials_from_elements_at_0_K_eV": {"Hg": 0.0, "Cd": -1.09}, "in_equilibrium_with": ["the phases into which the crystal would decompose, in its place", "solid CdS from the Materials Project", "solid HgS from the Materials Project"]}}, "structure": {"cell": {"a": 5.861}, "sites": [["Hg", "1a", 0, 0, 0], ["Cd", "3c", 0, 0.5, 0.5], ["S", "4e", 0.2518, 0.2518, 0.2518]], "relaxed_in": "r²SCAN+rVV10", "starting_structure": "a calculated one from the Alexandria database"}, "ground_state": {"method": "r²SCAN+rVV10", "program": "our DFT code", "energy_above_hull_meV_per_atom": 15, "magnetic_order": "none"}, "notes_on_the_results": {"notes": ["Aligned by the mean electrostatic potential, HSE06's valence-band top lies 0.36 eV below r²SCAN+rVV10's, and its conduction-band bottom 0.28 eV above r²SCAN+rVV10's, whose gap is 1.03 eV with the supercell's settings. These values leave out spin–orbit coupling, which hardly changes the ground state's gap. Unless it is said below, a deep level stays put while those edges move, so its depth changes by that edge's shift.", "The defect is neutral at every Fermi level, with no level in the gap. No positive state was found to be stable in the gap (though the crossing (+2/0) lies only 0.02 eV inside the valence band).", "At a charge of 0, it has 4 S at 2.55 Å, where Cd had 4 S at 2.53 Å.", "At a charge of +2 it or the atoms near it can rearrange, but the best such structure that was found misses being stable by 0.05 eV where it comes nearest: it has 3 S at 2.38 to 2.87 Å, where Cd had 4 S at 2.53 Å (of which 1 S is now 2.93 Å away), and lies 1.0 Å off the site, and 2 S atoms have moved 1.0 Å off their sites, and two S have formed a bond of 2.12 Å.", "These energies put the crystal 15 meV per atom above its competing phases of other formulas, which is within the functional's error, so it is taken as level with them, which narrows the chemical potentials' range or fixes them.", "With the Fermi level at the valence-band top, the formation energy is 3.17 eV at a charge of −1 and 6.52 eV at −2. By these runs those charges are never stable, and in a larger cell the defect may not keep them."]}, "run_times": {"this_property": ["Our DFT code, r²SCAN single point, 2 runs (8 atoms): 5 s (54 k-points) and 10 s (256 k-points) on 4 vCPUs (AMD EPYC).", "Our DFT code, r²SCAN single point with band energies, 3 runs (8 atoms): from 6 s (5×5×5 k-mesh, bands at 4 k-points) to 8 s (54 k-points, bands at 19 k-points) on 4 vCPUs (AMD EPYC), summing to 21 s.", "Our DFT code, HSE06 single point (8 atoms, 5×5×5 k-mesh): 24 s on 16 vCPUs (AMD EPYC).", "Our DFT code, r²SCAN DFPT Γ-point phonons, permittivity and Born charges with their ground state (8 atoms, 108 k-points, 500-point k-mesh for the density and further k-points of its own for the field's response): 48 s on 16 vCPUs (AMD EPYC).", "pydefect, finite-size charge corrections, 15 runs: 2 s each on 4 vCPUs (Intel Xeon), summing to 30 s.", "Its runs, timed or not, include those on the perfect crystal, and any on an element, but not those behind its hull of competing phases."]}}